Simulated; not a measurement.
{"formula": "SrCuScS3", "space_group": "Cmcm", "property": "point defect", "of": {"defect": "F on S's site", "site": ["S", "8f", 0, 0.3679, 0.5587]}, "method": {"name": "r²SCAN supercell at one k-point, searched from several starting structures in PBEsol, corrected for its size, and set against HSE06's band edges", "program": "VASP 6.6.1, with our DFT code for the band edges and the permittivity, and pydefect 0.10.1 for the correction"}, "notes": ["F₂ is taken as no richer than at 1000 K and 1 bar, and all else is at 0 K.", "Only the nearest neighbours are listed, so longer bonds may be left out.", "The remaining notes are on the crystal's structure and ground state.", "r²SCAN puts Cu's and Ag's filled d levels too high, so such a compound's gap is typically 0.6 to 1.1 eV too narrow, and can close."], "structure": {"cell": {"a": 3.827, "b": 12.906, "c": 9.744}, "sites": [["Sr", "4c", 0, 0.2522, 0.25], ["Cu", "4c", 0, 0.5292, 0.25], ["Sc", "4a", 0, 0, 0], ["S", "4c", 0, 0.9275, 0.25], ["S", "8f", 0, 0.3679, 0.5587]], "relaxed_in": "r²SCAN", "starting_structure": "a calculated one, made by putting other elements into a structure from the Materials Project or the Crystallography Open Database and relaxing it with the learned potential PET-OMat"}, "values": {"host_band_gap_eV": 1.89, "stable_charges": [1, 0], "transition_levels": [{"charges": "+1/0", "above_valence_band_eV": 1.85, "below_conduction_band_eV": 0.03, "kind": "shallow donor"}], "formation_energy_with_fermi_level_at_valence_band_top_eV": {"+1": 0.43, "0": 2.28, "-1": 4.83}, "formation_energy_with_fermi_level_in_mid_gap_eV": 1.37, "growth_for_these_energies": {"favours_the_defect": "most", "chemical_potentials_from_elements_at_0_K_eV": {"F": -4.51, "S": -1.24}, "in_equilibrium_with": ["elemental Cu", "solid SrF₂ from the Materials Project", "solid SrSc₂S₄ from the Materials Project"]}}, "ground_state": {"method": "r²SCAN", "program": "our DFT code", "energy_above_hull_meV_per_atom": 0, "magnetic_order": "none"}, "notes_on_the_results": {"notes": ["Charges from +1 to −1 were calculated, in a supercell of 60 atoms whose images lie 9.7 Å apart. There, at one mean-value k-point, away from Γ, VASP relaxed 13 defect structures with PBEsol, and then, with r²SCAN, the best at each charge that the defect held. A relaxation stops, often at its first step in the second functional, once it is predicted to gain under 4 meV more in the first or 8 meV in the second, and that gain is counted. One that runs out of steps may have up to 50 meV left. The size correction (after Kumagai and Oba) uses a static permittivity of 13 to 21 by axis. Of two sites it is on the one that is lowest at a charge of +1, by 0.12 eV in PBEsol. Its other charges were started only there, and on another site its levels may differ.", "Aligned by the mean electrostatic potential, HSE06's valence-band top lies 0.56 eV below r²SCAN's, and its conduction-band bottom 0.16 eV above r²SCAN's, whose gap is 1.17 eV with the supercell's settings. Unless it is said below, a deep level stays put while those edges move, so its depth changes by that edge's shift.", "The level (+1/0) is shallow: no deeper state of its electron was found by a search that began in PBEsol, and a hydrogen-like model with a calculated band mass of 0.76 free-electron masses binds it by roughly 0.035 eV. No negative state was found to be stable in the gap (though the crossing (+1/−1) lies only 0.31 eV inside the conduction band).", "At a charge of +1, it has 1 Sc at 2.06 Å and 1 Sr at 2.53 Å, where S had 1 Cu at 2.29 Å, 2 Sc at 2.63 Å and 2 Sr at 3.09 Å (of which 1 Sr is now 3.70 Å away, 1 Cu is now 2.57 Å away and 1 Sc is now 3.39 Å away), and lies 0.8 Å off the site.", "At a charge of −1 it or the atoms near it can rearrange, but the best such structure that was found misses being stable by 0.66 eV where it comes nearest: it has 3 Sr at 2.44 to 2.54 Å and 2 S at 2.97 Å, where S had 1 Cu at 2.29 Å, 2 Sc at 2.63 Å and 2 Sr at 3.09 Å (of which 1 Cu is now 3.03 Å away and 2 Sc are now 3.66 Å away), and lies 1.2 Å off the site.", "At a charge of −1 the extra electrons spread widely from each of the search's usual starting structures that settled in PBEsol, whose conduction band lies too low. So four distorted starting structures were relaxed again at a k-point where that band lies 0.33 eV higher. The lowest structure that kept those electrons localised was relaxed in r²SCAN at the usual k-point, and kept them there too."], "on_the_method": {"known_error": "Twenty donors' levels were 0.15 eV from measured ones on average, but the seven deeper than 0.1 eV were 0.4 off and the worst 1.4; formation energies were 0.5 eV off for Schottky and Frenkel pairs, nearly all in halides, and a like calculation of neutral oxygen vacancies was 0.8 eV off."}}, "run_times": {"this_property": ["Our DFT code, r²SCAN single point (12 atoms, 48 k-points): 9 s on 4 vCPUs (Intel Xeon).", "Our DFT code, HSE06 single point with band energies (12 atoms, 96 k-points, bands at 1 k-point): 73 s on 16 vCPUs (AMD EPYC).", "Our DFT code, r²SCAN single point with band energies (12 atoms, 96 k-points, bands at 4 k-points): 16 s on 4 vCPUs (Intel Xeon).", "Our DFT code, r²SCAN DFPT Γ-point phonons, permittivity and Born charges with their ground state (12 atoms, 96 k-points, further k-points of its own for the field's response): 53 s on 16 vCPUs (AMD EPYC).", "pydefect, finite-size charge corrections, 12 runs: 1 to 3 s each on 4 vCPUs, summing to 27 s.", "Its runs, timed or not, include those on the perfect crystal, and any on an element, but not those behind its hull of competing phases."]}}